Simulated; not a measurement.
{"subject": "A step of wet etching: the Si–Ge bond of Si(GeH₃)₂(OH)–GeH₃, attacked in water by F⁻ with NH₄⁺, with 3 further water molecules", "context": "The cluster is a free molecule that stands for one site of SiGe, with no lattice to hold it. The etchant is met in ammonium fluoride. Clusters and etchants are crossed systematically, so this needn't be a workable etch, and one step's rate isn't a film's etch rate.", "cluster_smiles": "O[Si:1]([GeH3])([GeH3])[GeH3:2]", "etchant_smiles": "[F-:3].[NH4+]", "numbered_atoms": "1 is the centre, 2 leaves it, and 3 or an atom like it attacks. Protons on N, O, S and halogens are free to move, so the names are of the starting forms.", "total_charge": 0, "method": {"search": "A learned potential (OrbMol-v2), with a correction for the solvent that we fitted to DFT, searched at random for the complexes, intermediates and saddles, with protons passing directly or by way of the other molecules. It kept only paths on which the named etchant breaks the named bond, though a water may bind the centre too, and which leave the cluster's other bonds whole. So an attack by another of the molecules, on another bond or on a capping group may be faster. Most of that search ran on a quicker network that we taught to copy the potential, which then refined the lowest. All structures are closed shells, so no path by way of radicals, or of the solid's own electrons and holes, was searched.", "structures_and_vibrations": "B3LYP-D4 in PySCF, in a C-PCM continuum of water with SMD's radii (but at least 2 Å for metals), then converged the lowest candidates, followed each saddle downhill to both its ends by relaxations in short steps, and gave the vibrations, by differences of its forces. Its basis is def2-SVP on H to F, and def2-TZVP on heavier atoms without the main groups' f functions, with diffuse functions on N, chalcogens and halogens. Every structure, vibration and energy here is from DFT or beyond. ", "energies": "Final energies are single points by PySCF, in the def2-TZVPD basis with density fitting, in SMD's continuum of water at 25 °C, with SMD18's radii for Br and I and at least 2 Å for each metal. Elements past Kr have def2's scalar-relativistic core potentials, and there is no other relativity, no spin–orbit coupling and no counterpoise correction. The second continuum is C-PCM, with 1.2 times the van der Waals radii (1.32 Å for H, and at least 2.4 Å for metals) and no surface tensions. The values in a vacuum are on the same structures. There most ions with two or more negative charges don't bind their last electrons, which only the basis holds in. CCSD(T) is a composite estimate of its basis limit in a vacuum, with ωB97M-V's solvation energy added: Hartree–Fock in quadruple zeta, MP2's correlation extrapolated from triple and quadruple zeta (both by PySCF), and Psi4's DLPNO-CCSD(T) less its local MP2 in triple zeta, with its normal cut-offs, but for a tight one on pairs and looser ones on triples. The bases are jun-cc-pV(n+d)Z for H, B to F and Al to Cl, cc-pwCVnZ for the d block, and aug-cc-pwCVnZ less its highest diffuse shell for the heavier p block, with core potentials from Cu on. The d block's outer cores and the heavier p block's d shells are correlated, and other cores are frozen. On 14 small reactions of ours, the local approximation was 0.014 eV (0.6% of their mean size) from canonical CCSD(T) on average, and at most 0.04 eV (3%), and bound every complex a little too weakly.", "charges_and_bond_orders": "Charges, Wiberg's bond orders (both in intrinsic atomic orbitals) and frontier levels are ωB97M-V's in SMD. Atoms are numbered by their lines in that point's own structure, and angles are in degrees.", "free_energies": "A free energy adds to each method's energy the zero-point and thermal terms of a rigid rotor and harmonic oscillator, with Grimme's free-rotor entropy for soft modes, at 1 mol/L. Each state is the lowest arrangement that was found for it, with no symmetry number or entropy of conformers, so values are for one bond. Changes of conformer and of hydrogen bonds, the moves of protons away from an intermediate's centre or within the reactants' and products' complexes, and a metal's uptake of water are all taken to be fast.", "barriers_and_rates": "The barrier is the largest rise in free energy along the path, from the separate reactants, their complex, or any intermediate that is reached before that rise's top. B3LYP-D4, with estimated thermal terms, judges which minima off the path are so reached. But where such a minimum seemed deep enough to raise the barrier, and its way in lay within about 30 kJ/mol of that top, ωB97M-V at 25 °C settles it for all methods. Every method's barrier is along the path that is lowest by ωB97M-V, which needn't be its own lowest. Rates are Eyring's, with no tunnelling or recrossing. The continuum is that of pure water at 25 °C at every temperature, which is a rough stand-in for a hot or concentrated bath, and its own entropy is counted in the energy. Bringing molecules together costs a gas's entropy here, so a barrier from the separate reactants probably grows too fast with temperature, by roughly 15 kJ/mol in 100 K, and these rates give no reliable activation energy."}, "known_errors": "These calculations missed their check against measurements, in every method. On 31 measured rates of molecules in water, ωB97M-V's barriers are 13 kJ/mol (17%) off on average, which is over a hundredfold in rate. It orders 49 of 53 clearly different pairs of molecules' rates rightly, but its differences are about as far off as the measured ones are large. Against 19 etch rates of Si, Ge and their compounds, each taken as one site's barrier, it's 27 kJ/mol (30%) off, and orders only 16 of 21 clear pairs rightly, so it doesn't predict selectivities. Its 22 activation energies are 30 kJ/mol (51%) too low on average. No molecule tested an oxidation, fluoride's attack on Si, or any bond of Si or Ge but Si–O, and nothing tested HfO₂, ZrO₂, a low-k film or any III–V compound but AlN. For bonds of Ge, ωB97M-V rightly makes SiGe slower than Si in TMAH, but with a barrier 40 kJ/mol (46%) too high. That of Ge in H₂O₂ is 57 (83%) too high, which wrongly makes it slower than Si there, though it really etches far faster. In our own tests, three new searches in place of the one, with an earlier and less thorough way of following them up, moved 102 barriers by 4 kJ/mol (6%) on average, 13 of them by over 10, and by at most 26. Converging and vibrating the structures again in a triple-zeta basis on every atom moved 21 smaller cases' barriers by 1.2 kJ/mol (1.4%) on average, and by at most 4. The forces leave out the grid's response. Adding it, on a finer grid, moved 34 structures' free energies by 0.3 kJ/mol on average (0.4% of a typical barrier), and by at most 3.", "separate_reactants": {"about": "The zero of every level is the cluster alone at 1 mol/L, and the etchant together with its waters at 1 mol/L, each in the continuum. That leaves out the coming together of F⁻ and NH₄⁺ from a dilute bath, whose free energy is −6 kJ/mol by ωB97M-V at 1 mol/L, from three waters round each. The etchant's waters are arranged as in a further search, for forms with fewer hydrogen bonds, whose softer vibrations lower the free energy. ", "cluster": {"centre": "Si2", "centre's_charge": 0.64, "centre's_neighbours": [{"atoms": "Si2–Ge5", "group": "GeH₃, which leaves", "length_ang": 2.399, "bond_order": 0.94, "charge": 0.19}, {"atoms": "Si2–O1", "group": "OH", "length_ang": 1.68, "bond_order": 0.74, "charge": -0.9, "hydrogen_bonds_accepted": 0, "angle_from_the_leaving_atom": 111}, {"atoms": "Si2–Ge3", "group": "GeH₃", "length_ang": 2.399, "bond_order": 0.94, "charge": 0.19, "angle_from_the_leaving_atom": 109}, {"atoms": "Si2–Ge4", "group": "GeH₃", "length_ang": 2.391, "bond_order": 0.97, "charge": 0.22, "angle_from_the_leaving_atom": 110}], "highest_filled_eV": -9.041, "lowest_empty_eV": 0.87}, "etchant_with_its_waters": {"molecules": "F⁻ + NH₄⁺ + 3 H₂O", "highest_filled_eV": -11.274, "imaginary_modes_counted_as_real_per_cm": ["50i", "33i", "23i", "15i"]}}, "mechanism": "associative: the centre takes a new group, and the bond breaks afterwards", "lowest_path_found": [{"point": "the reactants' complex", "molecules": "Ge₃SiH₁₀O + F⁻ + NH₄⁺ + 3 H₂O", "free_energy_at_25_C_kJ_per_mol": {"ωB97M-V": 30.4, "PBE0-D3(BJ)": 23.3, "r²SCAN-D4": 23.5, "LC-ωPBE-D3(BJ)": 31.1, "ωB97M-V in C-PCM": 29.4}, "energy_without_thermal_terms_by_ωB97M-V_kJ_per_mol": -49.7, "centre": "Si2", "centre's_charge": 0.64, "centre's_neighbours": [{"atoms": "Si2–Ge5", "group": "GeH₃, which leaves", "length_ang": 2.399, "bond_order": 0.94, "charge": 0.2}, {"atoms": "Si2–O1", "group": "OH", "length_ang": 1.664, "bond_order": 0.76, "charge": -0.9, "hydrogen_bonds_accepted": 1, "angle_from_the_leaving_atom": 110}, {"atoms": "Si2–Ge3", "group": "GeH₃", "length_ang": 2.395, "bond_order": 0.96, "charge": 0.2, "angle_from_the_leaving_atom": 109}, {"atoms": "Si2–Ge4", "group": "GeH₃", "length_ang": 2.399, "bond_order": 0.95, "charge": 0.18, "angle_from_the_leaving_atom": 109}]}, {"point": "saddle 1", "what": "Between the two ends of its descents, Si2–F6 forms.", "unstable_mode_per_cm": "38, which isn't imaginary", "that_mode_mostly_changes": ["Si2–F6"], "free_energy_at_25_C_kJ_per_mol": {"ωB97M-V": 52.7, "PBE0-D3(BJ)": 60.5, "r²SCAN-D4": 57.1, "LC-ωPBE-D3(BJ)": 58.2, "ωB97M-V in C-PCM": 51.7}, "energy_without_thermal_terms_by_ωB97M-V_kJ_per_mol": -27.8, "centre": "Si2", "centre's_charge": 0.62, "centre's_neighbours": [{"atoms": "Si2–Ge5", "group": "GeH₃, which leaves", "length_ang": 2.397, "bond_order": 0.95, "charge": 0.2}, {"atoms": "Si2–O1", "group": "OH", "length_ang": 1.733, "bond_order": 0.63, "charge": -0.9, "hydrogen_bonds_accepted": 1, "angle_from_the_leaving_atom": 100}, {"atoms": "Si2–Ge3", "group": "GeH₃", "length_ang": 2.393, "bond_order": 0.95, "charge": 0.22, "angle_from_the_leaving_atom": 110}, {"atoms": "Si2–Ge4", "group": "GeH₃", "length_ang": 2.386, "bond_order": 0.96, "charge": 0.24, "angle_from_the_leaving_atom": 127}, {"atoms": "Si2–F6", "group": "F", "length_ang": 2.442, "bond_order": 0.12, "charge": -0.68, "hydrogen_bonds_accepted": 2, "angle_from_the_leaving_atom": 82}]}, {"point": "intermediate 1", "what": "an adduct", "molecules": "Ge₃SiH₁₀OF⁻ + NH₄⁺ + 3 H₂O", "free_energy_at_25_C_kJ_per_mol": {"ωB97M-V": 42.8, "PBE0-D3(BJ)": 45.9, "r²SCAN-D4": 41.2, "LC-ωPBE-D3(BJ)": 57.2, "ωB97M-V in C-PCM": 30.9}, "energy_without_thermal_terms_by_ωB97M-V_kJ_per_mol": -38.9, "centre": "Si2", "centre's_charge": 0.9, "centre's_neighbours": [{"atoms": "Si2–Ge5", "group": "GeH₃, which leaves", "length_ang": 2.409, "bond_order": 0.9, "charge": 0.13}, {"atoms": "Si2–O1", "group": "OH", "length_ang": 1.699, "bond_order": 0.69, "charge": -0.89, "hydrogen_bonds_accepted": 1, "angle_from_the_leaving_atom": 121}, {"atoms": "Si2–Ge3", "group": "GeH₃", "length_ang": 2.405, "bond_order": 0.91, "charge": 0.16, "angle_from_the_leaving_atom": 117}, {"atoms": "Si2–Ge4", "group": "GeH₃", "length_ang": 2.542, "bond_order": 0.73, "charge": -0.01, "angle_from_the_leaving_atom": 91}, {"atoms": "Si2–F6", "group": "F", "length_ang": 1.813, "bond_order": 0.37, "charge": -0.64, "hydrogen_bonds_accepted": 1, "angle_from_the_leaving_atom": 91}]}, {"point": "saddle 2", "what": "Between the two ends of its descents, Si2–Ge5 breaks.", "unstable_mode_per_cm": "41i", "that_mode_mostly_changes": ["Si2–Ge5"], "free_energy_at_25_C_kJ_per_mol": {"ωB97M-V": 57.0, "PBE0-D3(BJ)": 59.4, "r²SCAN-D4": 58.1, "LC-ωPBE-D3(BJ)": 80.4, "ωB97M-V in C-PCM": 46.6}, "energy_without_thermal_terms_by_ωB97M-V_kJ_per_mol": -24.5, "centre": "Si2", "centre's_charge": 1.08, "centre's_neighbours": [{"atoms": "Si2–Ge5", "group": "GeH₃, which leaves", "length_ang": 3.04, "bond_order": 0.32, "charge": -0.24}, {"atoms": "Si2–O1", "group": "OH", "length_ang": 1.668, "bond_order": 0.74, "charge": -0.89, "hydrogen_bonds_accepted": 1, "angle_from_the_leaving_atom": 87}, {"atoms": "Si2–Ge3", "group": "GeH₃", "length_ang": 2.389, "bond_order": 0.93, "charge": 0.16, "angle_from_the_leaving_atom": 79}, {"atoms": "Si2–Ge4", "group": "GeH₃", "length_ang": 2.387, "bond_order": 0.93, "charge": 0.17, "angle_from_the_leaving_atom": 80}, {"atoms": "Si2–F6", "group": "F", "length_ang": 1.692, "bond_order": 0.5, "charge": -0.64, "hydrogen_bonds_accepted": 0, "angle_from_the_leaving_atom": 177}]}, {"point": "intermediate 2", "what": "an intermediate with the bond broken and a new group on the centre", "molecules": "Ge₂SiH₇OF + GeH₃⁻ + NH₄⁺ + 3 H₂O", "free_energy_at_25_C_kJ_per_mol": {"ωB97M-V": 45.8, "PBE0-D3(BJ)": 50.8, "r²SCAN-D4": 46.5, "LC-ωPBE-D3(BJ)": 71.1, "ωB97M-V in C-PCM": 47.8}, "energy_without_thermal_terms_by_ωB97M-V_kJ_per_mol": -28.0, "centre": "Si2", "centre's_charge": 1.17, "centre's_neighbours": [{"atoms": "Si2–Ge5", "group": "GeH₃, which leaves", "length_ang": 4.333, "bond_order": 0, "charge": -0.36}, {"atoms": "Si2–O1", "group": "OH", "length_ang": 1.643, "bond_order": 0.8, "charge": -0.89, "hydrogen_bonds_accepted": 1, "angle_from_the_leaving_atom": 40}, {"atoms": "Si2–Ge3", "group": "GeH₃", "length_ang": 2.394, "bond_order": 0.94, "charge": 0.19, "angle_from_the_leaving_atom": 146}, {"atoms": "Si2–Ge4", "group": "GeH₃", "length_ang": 2.401, "bond_order": 0.92, "charge": 0.16, "angle_from_the_leaving_atom": 81}, {"atoms": "Si2–F6", "group": "F", "length_ang": 1.643, "bond_order": 0.59, "charge": -0.59, "hydrogen_bonds_accepted": 0, "angle_from_the_leaving_atom": 96}]}, {"point": "saddle 3", "what": "Between the two ends of its descents, H11 moves from O1 to Ge5.", "unstable_mode_per_cm": "1171i", "that_mode_mostly_changes": ["O1–H11", "Ge5–H11"], "free_energy_at_25_C_kJ_per_mol": {"ωB97M-V": 51.2, "PBE0-D3(BJ)": 50.9, "r²SCAN-D4": 39.4, "LC-ωPBE-D3(BJ)": 69.9, "ωB97M-V in C-PCM": 40.6}, "energy_without_thermal_terms_by_ωB97M-V_kJ_per_mol": -7.7, "centre": "Si2", "centre's_charge": 1.17, "centre's_neighbours": [{"atoms": "Si2–Ge5", "group": "GeH₃, which leaves", "length_ang": 4.15, "bond_order": 0, "charge": -0.14}, {"atoms": "Si2–O1", "group": "OH", "length_ang": 1.625, "bond_order": 0.85, "charge": -0.93, "hydrogen_bonds_accepted": 2, "angle_from_the_leaving_atom": 40}, {"atoms": "Si2–Ge3", "group": "GeH₃", "length_ang": 2.396, "bond_order": 0.93, "charge": 0.17, "angle_from_the_leaving_atom": 141}, {"atoms": "Si2–Ge4", "group": "GeH₃", "length_ang": 2.402, "bond_order": 0.92, "charge": 0.15, "angle_from_the_leaving_atom": 74}, {"atoms": "Si2–F6", "group": "F", "length_ang": 1.648, "bond_order": 0.58, "charge": -0.6, "hydrogen_bonds_accepted": 0, "angle_from_the_leaving_atom": 107}], "other_changing_bonds": [{"atoms": "O1–H11", "length_ang": 1.228, "bond_order": 0.4}, {"atoms": "Ge5–H11", "length_ang": 1.868, "bond_order": 0.52}]}, {"point": "the products' complex", "molecules": "Ge₂SiH₆OF⁻ + GeH₄ + NH₄⁺ + 3 H₂O", "free_energy_at_25_C_kJ_per_mol": {"ωB97M-V": -40.1, "PBE0-D3(BJ)": -27.5, "r²SCAN-D4": -38.2, "LC-ωPBE-D3(BJ)": -29.5, "ωB97M-V in C-PCM": -42.0}, "energy_without_thermal_terms_by_ωB97M-V_kJ_per_mol": -103.4, "centre": "Si2", "centre's_charge": 1.2, "centre's_neighbours": [{"atoms": "Si2–Ge5", "group": "GeH₄, which leaves", "length_ang": 4.547, "bond_order": 0, "charge": 0.38}, {"atoms": "Si2–O1", "group": "O", "length_ang": 1.595, "bond_order": 0.95, "charge": -1.02, "hydrogen_bonds_accepted": 3}, {"atoms": "Si2–Ge3", "group": "GeH₃", "length_ang": 2.406, "bond_order": 0.89, "charge": 0.13}, {"atoms": "Si2–Ge4", "group": "GeH₃", "length_ang": 2.41, "bond_order": 0.89, "charge": 0.12}, {"atoms": "Si2–F6", "group": "F", "length_ang": 1.656, "bond_order": 0.57, "charge": -0.6, "hydrogen_bonds_accepted": 0}]}], "barrier": {"at_25_C_kJ_per_mol": {"ωB97M-V": 57.0, "PBE0-D3(BJ)": 60.5, "r²SCAN-D4": 58.1, "LC-ωPBE-D3(BJ)": 80.4, "ωB97M-V in C-PCM": 51.7}, "range_over_the_methods_kJ_per_mol": 28.7, "that_range_as_percent_of_ωB97M-V's_barrier": 50, "by_ωB97M-V_it_runs": "from the separate reactants to saddle 2", "its_parts_by_ωB97M-V_kJ_per_mol": {"energy_in_a_vacuum": -65.4, "the_continuum": 40.9, "zero_point_energy": 12.4, "thermal_enthalpy": -7.0, "minus_T_times_entropy": 76.2}, "the_same_rise_by_the_structures'_B3LYP-D4_kJ_per_mol": 75.2}, "rates": [{"celsius": 25, "barrier_by_ωB97M-V_kJ_per_mol": 57.0, "log10_of_the_rate_per_second_with_1_mol_per_L_of_etchant_with_its_parts_together": {"ωB97M-V": 2.8, "PBE0-D3(BJ)": 2.2, "r²SCAN-D4": 2.6, "LC-ωPBE-D3(BJ)": -1.3, "ωB97M-V in C-PCM": 3.7}}, {"celsius": 80, "barrier_by_ωB97M-V_kJ_per_mol": 69.8, "log10_of_the_rate_per_second_with_1_mol_per_L_of_etchant_with_its_parts_together": {"ωB97M-V": 2.5, "PBE0-D3(BJ)": 2.1, "r²SCAN-D4": 2.4, "LC-ωPBE-D3(BJ)": -0.9, "ωB97M-V in C-PCM": 3.4}}], "net_reaction": {"about": "That bond's reaction with the neutral reagent, between separate molecules in the continuum with no explicit water, each at 1 mol/L but for water, which is pure. Against eight measured equilibria, ωB97M-V's net reactions are 28 kJ/mol (109%) too favourable for the four in which HF replaces a borate's OH, and 6 (47%) off on average for the rest. Against the NBS tables (Wagman et al., J. Phys. Chem. Ref. Data 11, Suppl. 2, 1982), ωB97M-V in SMD hydrates a lone HF 14 kJ/mol (43%) too weakly, and a water 4 kJ/mol (16%) too strongly, which by itself makes the side with HF too high.", "smiles": "F + O[Si]([GeH3])([GeH3])[GeH3] >> O[Si](F)([GeH3])[GeH3] + [GeH4]", "free_energy_at_25_C_kJ_per_mol": {"ωB97M-V": -120.1, "PBE0-D3(BJ)": -99.8, "r²SCAN-D4": -116.3, "LC-ωPBE-D3(BJ)": -108.9, "CCSD(T)": -113.2, "ωB97M-V in C-PCM": -119.8}, "energy_without_thermal_terms_by_ωB97M-V_kJ_per_mol": -111.7}, "starts_in_the_search": 10152, "doubts": ["Some of these results are doubtful; see the notes after them."], "series": ["Si–GeH₃, with OH or GeH₃ on the centre, in which what changes is the number of GeH₃ groups on the centre", "Si(OH)–GeH₃, with SiH₃ or GeH₃ on the centre, in which what changes is the number of GeH₃ groups on the centre", "M(OH) with three M′H₃ groups, one of which leaves, in which what changes is the elements M and M′", "Si(GeH₃)₂(OH)–GeH₃ with each etchant"], "structures_ang": {"the separate cluster": ["O -1.601 1.310 -0.637", "Si -0.357 0.302 -0.127", "Ge -1.096 -1.977 -0.010", "Ge 0.245 1.088 2.049", "Ge 1.526 0.444 -1.608", "H -1.980 1.153 -1.516", "H -2.286 -2.132 0.962", "H -1.546 -2.491 -1.396", "H 0.051 -2.884 0.485", "H -0.954 1.015 3.019", "H 0.738 2.549 1.998", "H 1.381 0.213 2.617", "H 2.654 -0.492 -1.122", "H 1.140 0.020 -3.042", "H 2.087 1.881 -1.673"], "the reactants' complex": ["O 1.239 0.034 -0.289", "Si 0.299 -0.614 -1.500", "Ge -0.205 -2.874 -0.888", "Ge -1.760 0.585 -1.784", "Ge 1.486 -0.594 -3.585", "F 0.999 2.404 0.442", "N -1.334 2.174 1.650", "O 2.033 1.733 2.836", "O -1.505 -0.585 2.260", "O 1.213 -0.962 2.221", "H 1.151 1.023 -0.047", "H -0.815 -3.629 -2.088", "H 1.066 -3.630 -0.444", "H -1.221 -2.935 0.274", "H -1.521 2.097 -1.987", "H -2.503 0.051 -3.028", "H -2.696 0.417 -0.567", "H 2.810 -1.385 -3.489", "H 1.832 0.847 -4.023", "H 0.633 -1.235 -4.702", "H -0.416 2.318 1.134", "H -2.117 2.479 1.064", "H -1.335 2.723 2.515", "H -1.447 1.158 1.879", "H 1.703 2.049 1.961", "H 1.847 0.775 2.809", "H -1.848 -1.073 1.495", "H -0.548 -0.826 2.298", "H 1.654 -1.820 2.314", "H 1.308 -0.707 1.268"], "saddle 1": ["O -0.125 -1.105 -2.359", "Si 0.393 0.087 -1.212", "Ge 1.458 1.827 -2.464", "Ge 1.972 -1.254 -0.030", "Ge -1.733 0.847 -0.405", "F 1.198 1.482 0.623", "N -1.135 -2.091 2.093", "O -0.079 0.461 2.629", "O 0.617 4.003 0.848", "O -1.240 -2.982 -0.619", "H -0.756 -0.815 -3.036", "H 0.747 3.186 -2.276", "H 2.934 2.020 -2.049", "H 1.449 1.522 -3.984", "H 2.107 -2.652 -0.691", "H 3.367 -0.594 -0.094", "H 1.647 -1.492 1.456", "H -2.622 1.058 -1.661", "H -1.704 2.188 0.354", "H -2.487 -0.175 0.473", "H -2.099 -2.121 2.439", "H -1.126 -2.362 1.082", "H -0.572 -2.762 2.626", "H -0.744 -1.124 2.233", "H -0.794 1.086 2.820", "H 0.427 0.873 1.869", "H -0.320 4.060 0.614", "H 0.835 3.036 0.742", "H -0.871 -2.397 -1.321", "H -0.744 -3.810 -0.702"], "intermediate 1": ["O 0.673 -0.121 -1.218", "Si 0.682 1.071 -0.007", "Ge 1.540 3.282 -0.407", "Ge 2.986 0.208 0.633", "Ge -0.162 0.592 2.199", "F -0.963 1.611 -0.545", "N 0.329 -2.656 -0.086", "O -2.991 -0.102 -0.673", "O -2.273 -2.247 0.883", "O -1.453 -0.654 -2.911", "H -0.106 -0.156 -1.826", "H 2.485 3.718 0.741", "H 2.405 3.308 -1.694", "H 0.490 4.413 -0.571", "H 3.642 0.804 1.923", "H 4.111 0.411 -0.440", "H 3.061 -1.335 0.900", "H 0.119 -0.874 2.618", "H -1.679 0.825 2.428", "H 0.579 1.466 3.244", "H 0.564 -1.763 -0.582", "H 1.000 -2.802 0.676", "H -0.642 -2.569 0.305", "H 0.379 -3.447 -0.736", "H -3.869 0.303 -0.609", "H -2.339 0.624 -0.530", "H -2.582 -1.459 0.372", "H -2.199 -1.935 1.798", "H -2.175 -0.502 -2.262", "H -1.614 -0.014 -3.621"], "saddle 2": ["O -0.744 1.156 -0.917", "Si 0.109 0.335 -2.093", "Ge -0.181 -2.036 -2.130", "Ge 2.109 1.346 -2.914", "Ge 2.041 -0.493 0.102", "F -0.952 0.729 -3.352", "N -2.639 -0.369 0.484", "O 0.337 2.326 1.230", "O -1.209 1.287 3.241", "O -0.845 -1.336 2.446", "H -1.068 0.323 3.096", "H -1.155 -2.524 -3.239", "H -0.746 -2.550 -0.787", "H 1.168 -2.750 -2.368", "H 1.911 2.106 -4.254", "H 2.684 2.361 -1.900", "H 3.189 0.268 -3.154", "H 2.587 0.640 1.091", "H 1.541 -1.484 1.258", "H 3.439 -1.215 -0.132", "H -3.374 0.189 0.930", "H -2.060 -0.838 1.215", "H -2.013 0.251 -0.083", "H -3.071 -1.073 -0.123", "H -0.278 1.556 -0.130", "H 1.207 1.899 1.325", "H -0.866 1.465 4.130", "H -0.195 1.986 1.992", "H -0.967 -2.121 3.002", "H 0.040 -1.434 2.035"], "intermediate 2": ["O 1.316 -0.604 0.840", "Si 2.251 0.481 0.034", "Ge 2.485 2.415 1.425", "Ge 1.492 0.924 -2.200", "Ge 0.057 -3.189 -0.671", "F 3.747 -0.182 -0.120", "N -2.147 -0.066 -1.248", "O -1.437 2.130 0.360", "O -2.696 -1.596 1.068", "O -0.897 0.179 2.241", "H 0.978 -1.440 0.349", "H 3.664 3.280 0.935", "H 2.747 2.006 2.889", "H 1.205 3.270 1.374", "H 2.674 1.374 -3.083", "H 0.838 -0.317 -2.840", "H 0.450 2.059 -2.174", "H 0.672 -4.596 -1.102", "H -0.706 -2.920 -2.048", "H -1.221 -3.818 0.069", "H -1.833 0.830 -0.805", "H -2.928 0.108 -1.887", "H -1.372 -0.493 -1.766", "H -2.443 -0.710 -0.476", "H -1.225 1.554 1.131", "H -0.612 2.602 0.168", "H -2.201 -2.415 0.887", "H -2.081 -1.042 1.603", "H -0.039 -0.121 1.855", "H -0.739 0.296 3.190"], "saddle 3": ["O 0.442 0.645 -0.167", "Si 1.931 1.290 -0.251", "Ge 2.476 2.340 1.832", "Ge 3.557 -0.305 -1.014", "Ge -0.229 -1.896 -1.802", "F 1.921 2.486 -1.385", "N -3.458 -0.354 -0.625", "O -1.910 1.984 -0.427", "O -2.303 -2.061 1.293", "O -0.596 -0.143 2.238", "H 0.196 -0.352 -0.840", "H 3.816 3.102 1.758", "H 2.596 1.268 2.936", "H 1.375 3.338 2.252", "H 3.385 -0.633 -2.512", "H 4.986 0.245 -0.811", "H 3.438 -1.618 -0.214", "H 0.779 -2.490 -2.859", "H -1.547 -1.865 -2.675", "H -0.522 -3.199 -0.953", "H -3.086 -1.022 0.094", "H -2.939 0.557 -0.549", "H -3.305 -0.751 -1.559", "H -4.461 -0.201 -0.482", "H -1.019 1.568 -0.306", "H -2.075 2.467 0.397", "H -1.653 -1.423 1.684", "H -1.762 -2.665 0.759", "H -0.169 0.154 1.397", "H 0.134 -0.464 2.789"], "the products' complex": ["O -0.148 1.220 0.457", "Si 1.357 1.485 0.001", "Ge 2.977 0.595 1.541", "Ge 1.786 0.819 -2.275", "Ge 0.343 -2.836 -0.989", "F 1.655 3.114 0.007", "N -2.070 0.173 -1.078", "O -2.758 -1.791 0.878", "O -0.825 -0.525 2.344", "O -1.793 3.109 1.430", "H -0.396 -2.175 -2.164", "H 4.419 0.998 1.154", "H 2.931 -0.948 1.582", "H 2.727 1.102 2.981", "H 2.345 -0.618 -2.348", "H 0.495 0.851 -3.127", "H 2.817 1.743 -2.965", "H 1.595 -3.561 -1.514", "H -0.592 -3.856 -0.311", "H 0.755 -1.764 0.028", "H -2.814 0.845 -1.286", "H -1.704 -0.209 -1.956", "H -1.281 0.642 -0.528", "H -2.443 -0.603 -0.489", "H -2.415 -2.669 0.651", "H -2.074 -1.398 1.479", "H -1.166 -0.016 3.094", "H -0.538 0.159 1.671", "H -1.162 2.438 1.053", "H -2.024 3.676 0.680"]}, "notes_on_the_results": {"doubts": ["For saddle 1: the surface is so flat that the vibrations don't confirm it as a saddle."]}, "run_times": ["search by a learned potential (OrbMol-v2) plus a model of solvation (30 atoms): 794 s on 32 vCPUs (AMD EPYC).", "convergence of saddles, with the descents to their ends, by B3LYP-D4 in C-PCM water, in PySCF, 3 runs (30 atoms): 682 to 1,436 s each on 16 vCPUs (AMD EPYC).", "relaxation of the lowest candidates by B3LYP-D4 in C-PCM water, in PySCF, 4 runs (30 atoms): 514 to 862 s each on 16 vCPUs (AMD EPYC, Intel Xeon).", "vibrations by B3LYP-D4 in C-PCM water, in PySCF, 7 runs (30 atoms): 872 to 1,334 s each on 32 vCPUs (AMD EPYC, Intel Xeon).", "search by a learned potential (OrbMol-v2) plus a model of solvation, 3 runs (12 to 15 atoms): 23 to 397 s each on 16 vCPUs (AMD EPYC).", "relaxation of the lowest candidates by B3LYP-D4 in C-PCM water, in PySCF (15 atoms): 36 s on 8 vCPUs (AMD EPYC).", "vibrations by B3LYP-D4 in C-PCM water, in PySCF, 2 runs (12 to 15 atoms): 107 to 199 s each on 16 vCPUs (AMD EPYC, Intel Xeon).", "relaxation of the lowest candidates by B3LYP-D4 in C-PCM water, in PySCF, 4 runs (2 to 15 atoms): 12 to 159 s each on 4 vCPUs (AMD EPYC).", "vibrations by B3LYP-D4 in C-PCM water, in PySCF, 3 runs (2 to 15 atoms): 7 to 250 s each on 4 vCPUs (AMD EPYC).", "search by a learned potential (OrbMol-v2) plus a model of solvation, 2 runs (2 to 5 atoms): 11 to 15 s each on 4 vCPUs (AMD EPYC).", "def2-TZVPD single points in PySCF, in four functionals in SMD water, and in ωB97M-V also in C-PCM and a vacuum, 7 runs (30 atoms): 688 to 1,128 s each on 8 vCPUs (AMD EPYC, Intel Xeon).", "def2-TZVPD single points in PySCF, in four functionals in SMD water, and in ωB97M-V also in C-PCM and a vacuum, 5 runs (2 to 15 atoms): 11 to 213 s each on 4 vCPUs (AMD EPYC)."]}